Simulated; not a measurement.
{"formula": "ScCo5P3", "space_group": "Pnma", "property": "electric field gradients and quadrupole couplings", "method": {"name": "r²SCAN", "program": "dft", "known_error": "In our tests on 74 crystals, none a known magnet or with a U, 83 quadrupole couplings lay typically 10% from the measured ones, but small ones can be far off, and in four salts with nearly degenerate d orbitals Fe's Mössbauer splittings were mostly 1.6 to 3 times too large."}, "notes": ["The gradients are for atoms at rest. Vzz is the tensor's principal value of largest size. A coupling is the size of eQVzz/h, for the isotope's tabulated quadrupole moment Q (Stone, IAEA, INDC(NDS)-0833, 2021). A site's number counts its element's sites in the structure's order.", "The gradients are those of the magnetic state, whose order, uneven filling of the orbitals or slight distortion can give a site a gradient or an asymmetry that the structure's symmetry forbids. Where it makes a site's atoms differ, the largest is given. An NQR line leaves out the hyperfine field of that order, which would split it.", "The remaining notes are on the crystal's structure and ground state.", "r²SCAN can give a metal moments that are too large, or that the real one lacks, and can choose the wrong order."], "caution": "Some of these results are doubtful; see the notes after them.", "structure": {"cell": {"a": 11.525, "b": 3.564, "c": 10.06}, "sites": [["Sc", "4c", 0.202, 0.25, 0.0798], ["Co", "4c", 0.1755, 0.25, 0.7773], ["Co", "4c", 0.2, 0.25, 0.3819], ["Co", "4c", 0.4324, 0.25, 0.9645], ["Co", "4c", 0.4851, 0.25, 0.5934], ["Co", "4c", 0.49, 0.25, 0.2132], ["P", "4c", 0.1166, 0.25, 0.5789], ["P", "4c", 0.366, 0.25, 0.7648], ["P", "4c", 0.3908, 0.25, 0.4011]], "relaxed_in": "r²SCAN", "starting_structure": "a calculated one from the Materials Project"}, "values": {"sites": {"Sc": {"Vzz_1e21_V_per_m2": 0.8, "asymmetry": 0.87, "Vzz_axis": "at 73° to its shortest bond (to P)", "isotope": "45Sc", "quadrupole_coupling_size_MHz": 4.27, "highest_NQR_line_MHz": 0.84}, "Co1": {"Vzz_1e21_V_per_m2": 1.05, "asymmetry": 0.26, "isotope": "59Co", "quadrupole_coupling_size_MHz": 10.7, "highest_NQR_line_MHz": 2.28}, "Co2": {"Vzz_1e21_V_per_m2": -0.68, "asymmetry": 0.78, "isotope": "59Co", "quadrupole_coupling_size_MHz": 6.89, "highest_NQR_line_MHz": 1.38}, "Co3": {"Vzz_1e21_V_per_m2": -2.04, "asymmetry": 0.35, "isotope": "59Co", "quadrupole_coupling_size_MHz": 20.7, "highest_NQR_line_MHz": 4.38}, "Co4": {"Vzz_1e21_V_per_m2": -0.59, "asymmetry": 0.05, "isotope": "59Co", "quadrupole_coupling_size_MHz": 5.98, "highest_NQR_line_MHz": 1.28}, "Co5": {"Vzz_1e21_V_per_m2": 2.25, "asymmetry": 0.73, "isotope": "59Co", "quadrupole_coupling_size_MHz": 22.8, "highest_NQR_line_MHz": 4.61}, "P1": {"Vzz_1e21_V_per_m2": -3.11, "asymmetry": 0.08}, "P2": {"Vzz_1e21_V_per_m2": -2.12, "asymmetry": 0.61}, "P3": {"Vzz_1e21_V_per_m2": -0.87, "asymmetry": 0.51}}}, "ground_state": {"method": "r²SCAN", "program": "dft", "energy_above_hull_meV_per_atom": 0, "magnetic_order": "antiferromagnetic", "kind_of_order_is_decided_in_this_method": false}, "notes_on_the_results": {"notes": ["At Co1, Co2, Co3, Co4, Co5, P1, P2 and P3, a coarser mesh of k-points may change the gradient by up to a quarter, or by 0.04 × 10²¹ V/m² where it is small.", "Where the asymmetry is near 1, Vzz's sign and axis say little.", "The remaining notes are on the crystal's structure and ground state.", "The magnetic order is undecided, since the lowest states are too close to rank with confidence."]}, "run_times": {"this_property": ["r²SCAN single point with electric field gradients, 2 runs (36 atoms, spin-polarised): 2.9 min (120 k-points) and 4.8 min (264 k-points) on 16 vCPUs (AMD EPYC)."]}}